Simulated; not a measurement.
{"formula": "Bi2MgO4", "space_group": "P4_2/mbc", "property": "band gap under pressure", "method": {"name": "r²SCAN, from cells of slightly less and more volume with the shape and atoms relaxed, at 0 K", "program": "dft", "known_error": "In our tests of r²SCAN on nine mostly stiff crystals without moments, the gap's dE/d ln V was on average 1.0 eV from the measured one and its dE/dP 7 meV per GPa, though a soft crystal's error per GPa can be many times that."}, "notes": ["The slopes leave out spin–orbit coupling, which can change them.", "The remaining notes are on the crystal's structure and ground state.", "With spin–orbit coupling a gap in r²SCAN is usually too narrow, so it needn't be nearer the real one than the gap without."], "caution": "Some of these results are doubtful; see the notes after them.", "values": {"gap_slope_with_pressure_meV_per_GPa": -64.7, "gap_slope_with_log_volume_eV": 3.53, "least_direct_gap_slope_with_log_volume_eV": 3.53, "hydrostatic_bulk_modulus_GPa": 54.6}, "structure": {"cell": {"a": 8.553, "c": 6.183}, "sites": [["Bi", "8h", 0.1612, 0.1697, 0], ["Mg", "4d", 0, 0.5, 0.25], ["O", "8g", 0.173, 0.673, 0.25], ["O", "8h", 0.1392, 0.4085, 0]], "relaxed_in": "r²SCAN", "starting_structure": "a guess, made by putting other elements into another crystal's structure, and relaxing or resizing it with learned potentials"}, "ground_state": {"method": "r²SCAN", "program": "dft", "energy_above_hull_meV_per_atom": 10, "band_gap_eV": 2.79, "band_gap_with_spin_orbit_eV": 2.66, "magnetic_order": "none"}, "notes_on_the_results": {"notes": ["With 2% less and more volume (steps of 0.02 in ln V), and the shape and atoms relaxed, the pressure changes by +1.15 and −1.04 GPa, which is a bulk modulus of 54.6 GPa. Each 1% of volume changes a by 0.38% and c by 0.25%.", "The r²SCAN gap changes by −72 meV when squeezed and by +70 meV when stretched, so dE/d ln V is 3.53 eV and dE/dP is −64.7 meV per GPa.", "The gap stays direct, so the least direct gap has nearly the same slope.", "Its elastic constants didn't settle whether the structure is mechanically stable, and these results are for it with its symmetry kept.", "The remaining notes are on the crystal's structure and ground state.", "Learned potentials relaxed some other structures of this formula and put them higher, and DFT didn't calculate them, so one may still be lower.", "Without spin–orbit coupling, a wide gap in r²SCAN of an oxide of Bi is typically within about 10% of the measured edge of absorption."]}, "run_times": {"this_property": ["r²SCAN relaxation in a fixed cell, 5 runs (28 atoms, 90 k-points): from 11 s (1 step) to 34 s (6 steps) on 16 vCPUs (AMD EPYC), summing to 99 s.", "r²SCAN single point with band energies, 3 runs (28 atoms, 24 k-points, bands at 30 k-points): 9 to 12 s each on 16 vCPUs (AMD EPYC), summing to 32 s.", "Together these used 35 vCPU-minutes."]}}